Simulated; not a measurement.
{"formula": "GeSeS", "space_group": "P2_1/c", "property": "electric field gradients and quadrupole couplings", "method": {"name": "r²SCAN+rVV10", "program": "dft", "known_error": "In our tests on 74 crystals, 83 quadrupole couplings of various elements lay typically 10% from the measured ones, and within 25% four times in five, though small ones can be far off."}, "notes": ["The gradients are for atoms at rest. Vzz is the tensor's principal value of largest size. A coupling is the size of eQVzz/h, for the isotope's tabulated quadrupole moment Q (Stone, IAEA, INDC(NDS)-0833, 2021).", "The remaining notes are on the crystal's structure and ground state.", "The gap in r²SCAN+rVV10 is typically 20 to 30% too narrow, by our tests."], "values": {"sites": {"Ge": {"Vzz_1e21_V_per_m2": 2.17, "asymmetry": 0.18, "isotope": "73Ge", "quadrupole_coupling_size_MHz": 10.3, "highest_NQR_line_MHz": 1.71}, "Se": {"Vzz_1e21_V_per_m2": -40.8, "asymmetry": 0.45}, "S": {"Vzz_1e21_V_per_m2": -17.5, "asymmetry": 0.56, "Vzz_axis": "at 89° to its shortest bond (to Ge)", "isotope": "33S", "quadrupole_coupling_size_MHz": 29.4, "highest_NQR_line_MHz": 15.4}}}, "structure": {"cell": {"a": 6.208, "b": 8.434, "c": 5.989, "beta": 99.86}, "sites": [["Ge", "4e", 0.1269, 0.1388, 0.1275], ["Se", "4e", 0.2529, 0.6076, 0.5072], ["S", "4e", 0.2533, 0.1385, 0.4985]], "relaxed_in": "r²SCAN+rVV10", "starting_structure": "a calculated one, made by putting other elements into a structure from the Materials Project or the Crystallography Open Database and relaxing it with the learned potential PET-OMat"}, "ground_state": {"method": "r²SCAN+rVV10", "program": "dft", "energy_above_hull_meV_per_atom": 7, "magnetic_order": "none"}, "notes_on_the_results": {"notes": ["By Löwdin's projections, S's p orbital along the axis of Vzz holds 1.80 electrons, and the two across it 1.34 each on average. These counts move charge from anions to cations, so they compare only between sites with like neighbours, and to about 0.03 electron. They can explain a change of tens of percent in a gradient, but no smaller one."]}, "run_times": {"this_property": ["r²SCAN+rVV10 single point with electric field gradients (12 atoms, 126 k-points): 5 s on 16 vCPUs (AMD EPYC).", "r²SCAN+rVV10 single point (12 atoms, 126 k-points): 8 s on 16 vCPUs (AMD EPYC).", "Together these used 3.5 vCPU-minutes."]}}